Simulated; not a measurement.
{"formula": "MnPd9Al2", "space_group": "P4/mmm", "property": "electric field gradients and quadrupole couplings", "method": {"name": "r²SCAN", "program": "our DFT code", "known_error": "In our tests on 74 crystals, none a known magnet or with a U, 83 quadrupole couplings lay typically 10% from the measured ones, but small ones can be far off, and in four salts with nearly degenerate d orbitals Fe's Mössbauer splittings were mostly 1.6 to 3 times too large."}, "notes": ["The gradients are for atoms at rest. Vzz is the tensor's principal value of largest size. A coupling is the size of eQVzz/h, for the isotope's tabulated quadrupole moment Q (Stone, IAEA, INDC(NDS)-0833, 2021). A site's number counts its element's sites in the structure's order.", "The gradients are those of the magnetic state, whose order, uneven filling of the orbitals or slight distortion can give a site a gradient or an asymmetry that the structure's symmetry forbids. Where it makes a site's atoms differ, the largest is given. An NQR line leaves out the hyperfine field of that order, which would split it.", "The remaining notes are on the crystal's structure and ground state.", "r²SCAN can give a metal moments that are too large, or that the real one lacks, and can choose the wrong order."], "caution": "Some of these results are doubtful; see the notes after them.", "values": {"sites": {"Mn": {"Vzz_1e21_V_per_m2": 0.21, "asymmetry": 0.0, "isotope": "55Mn", "quadrupole_coupling_size_MHz": 1.66, "highest_NQR_line_MHz": 0.497}, "Pd1": {"Vzz_1e21_V_per_m2": -2.74, "asymmetry": 0.0, "isotope": "105Pd", "quadrupole_coupling_size_MHz": 43.7, "highest_NQR_line_MHz": 13.1}, "Pd2": {"Vzz_1e21_V_per_m2": -4.88, "asymmetry": 0.18, "isotope": "105Pd", "quadrupole_coupling_size_MHz": 77.9, "highest_NQR_line_MHz": 23.2}, "Pd3": {"Vzz_1e21_V_per_m2": -3.59, "asymmetry": 0.0, "isotope": "105Pd", "quadrupole_coupling_size_MHz": 57.3, "highest_NQR_line_MHz": 17.2}, "Pd4": {"Vzz_1e21_V_per_m2": -3.61, "asymmetry": 0.22, "isotope": "105Pd", "quadrupole_coupling_size_MHz": 57.7, "highest_NQR_line_MHz": 17.1}, "Al": {"Vzz_1e21_V_per_m2": -0.12, "asymmetry": 0.0, "Vzz_axis": "along c", "isotope": "27Al", "quadrupole_coupling_size_MHz": 0.418, "highest_NQR_line_MHz": 0.125}}}, "structure": {"cell": {"a": 3.897, "c": 11.545}, "sites": [["Mn", "1a", 0, 0, 0], ["Pd", "1c", 0.5, 0.5, 0], ["Pd", "2e", 0, 0.5, 0.5], ["Pd", "2h", 0.5, 0.5, 0.3343], ["Pd", "4i", 0, 0.5, 0.1699], ["Al", "2g", 0, 0, 0.3346]], "relaxed_in": "r²SCAN", "starting_structure": "a calculated one, made by putting other elements into a structure from the Materials Project or the Crystallography Open Database and relaxing it with the learned potential PET-OMat"}, "ground_state": {"method": "r²SCAN", "program": "our DFT code", "energy_above_hull_meV_per_atom": 34, "magnetic_order": "ferromagnetic", "kind_of_order_is_decided_in_this_method": false}, "notes_on_the_results": {"notes": ["By Löwdin's projections, Al's p orbital along the axis of Vzz holds 0.70 electrons, and the two across it 0.68 each on average. These counts move charge from anions to cations, so they compare only between sites with like neighbours, and to about 0.03 electron. In our tests an imbalance of under 0.2 electron followed the gradient poorly.", "The gradient at Pd1, Pd2, Pd3 and Pd4 is what is left of large parts that cancel. In our repeats of gradients over 0.3 × 10²¹ V/m² that passed our other checks, our DFT code's and VASP's sizes differed by over a quarter at 3 of 36 sites of Pd and 12 of 55 of Pt.", "At Mn, Pd1, Pd2, Pd3 and Pd4, a coarser mesh of k-points may change the gradient by up to a quarter, or by 0.04 × 10²¹ V/m² where it is small.", "The remaining notes are on the crystal's structure and ground state.", "The magnetic order is undecided, since the lowest states are too close to rank with confidence."]}, "run_times": {"this_property": ["Our DFT code, r²SCAN single point with electric field gradients, 2 runs (12 atoms, spin-polarised): 30 s (486 k-points) and 47 s (1,024 k-points) on 16 vCPUs (AMD EPYC).", "Our DFT code, r²SCAN single point (12 atoms, 648 k-points, spin-polarised): 38 s on 16 vCPUs (AMD EPYC).", "Together these used 31 vCPU-minutes."]}}